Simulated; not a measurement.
{"title": "Diffusion of Au through MoSi₂, by Si vacancies", "series": ["Au in silicides, on a non-metal's site", "Guests in MoSi₂, on the Si site"], "method": "Plane-wave PAW DFT in our DFT code, in a neutral periodic cell of the ideal crystal, of fixed size, at 0 K, with no zero-point energy or spin–orbit coupling. The learned potential PET-OMat-S 1.0 proposed starting structures, and gives none of the values. r²SCAN relaxed them with quicker settings: a 2×2×2 k-mesh, a smearing of 0.2 eV, coarser grids, larger cores for a host's late metals, and plane waves that fade out around 390 eV. r²SCAN's energies are single points at those structures, on a 5×5×5 mesh (interpolated from a coarser one) with that cutoff at 450 eV and a search for lower electronic and magnetic states, and are extrapolated from a smearing of 0.1 eV to none. PBEsol, RPBE and optB86b-vdW gave single points on the coarse mesh, with spin only where r²SCAN has moments and with those structures stretched to each one's own lattice, and take r²SCAN's correction for the mesh.", "search": "The potential found 14 forms and tried 48 paths between them. r²SCAN then made 11 relaxations, screened the saddles that could matter by single points, and made 6 climbing-image elastic bands, from bent starts. No saddle's vibrations were calculated. The search allows one vacancy, within 4.7 Å of the guest, and at most one host atom on a wrong site, so it leaves out clusters of vacancies. This is diffusion through the perfect lattice, while in a real film grain boundaries are often much faster.", "definitions": "The migration barrier is the highest saddle of the lowest path found on which the guest can travel without end, over the defect's lowest form. The pair has to travel as a whole, so the vacancy must also get round the guest, or leave it and come back. A binding energy is positive where the two attract. The activation energies are the highest saddle over the lone guest on its site, with and without the cost of making the vacancy, and hold at low temperature while few guests are paired. But where a vacancy costs less than the binding energy, most guests on these sites are paired in equilibrium, so the one with equilibrium vacancies counts from the pair, and equals the migration barrier. Clusters aren't allowed for. A guest that prefers another sort of site has to pay that difference too. A removed host atom goes to a reservoir at either of two limits. Each is where the host meets that pure element (body-centred cubic Mo; diamond-cubic Si) or, if that comes first, where the other element's vacancies cost nothing. Each method has its own limits, which are named as in r²SCAN. These are outer bounds, which ignore antisites, the host's other compounds and any that the guest would form. A relaxation volume is by how much the defect would swell the crystal at a fixed shape (which the bulk modulus also assumes), and directions are on the conventional cell's three axes.", "known_errors": "Against measurements, the main method's activation energies with equilibrium vacancies, taken at a pure element's chemical potential or midway between the two and not at these records' narrower limits, were 51% off on average (2.25 eV, and at worst 101% too high, for Mo in MoSi₂) for 10 cases in TiC, ZrC, NbC, NiAl, MoSi₂, TiSi₂, CoSi₂ and TiN, and 9 were too high. That misses our mark for the values. The other functionals erred alike. The cell's size and the search's limits explain a part. The rest, which wasn't tested, is probably that real samples are off stoichiometry, and diffuse by clusters of defects or along boundaries. So diffusion in a real film may be many decades faster. The barrier wasn't checked apart from the other terms. In tests, a final mesh 1.6 times as dense moved 9 barriers by 0.01 eV on average (0.4% of their size, and 0.03 eV at most), and 21 vacancies' formation energies by 0.03 eV on average (1.4% of their size, and 0.13 eV at most). Cells of twice the size moved 14 barriers by 0.09 eV on average (3.0% of their size, and 0.39 eV at most), and 12 vacancies' formation energies by 0.07 eV on average (2.3% of their size, and 0.29 eV at most). VASP in our DFT code's place moved 7 barriers by 0.01 eV on average (0.3% of their size, and 0.02 eV at most), and 4 vacancies' formation energies by 0.01 eV on average (0.3% of their size, and 0.02 eV at most). The search can miss a lower path or form. Of 53 routes that a test searched again, twice as hard and with other potentials, 4 ended with a saddle or a resting form over 0.1 eV lower, and 2 with one that much higher, by up to 23% of the barrier. Binding energies are less sure in proportion. The denser mesh moved 7 of them by 0.03 eV on average (9% of their size, and 0.06 eV at most), and the larger cells moved 10 by 0.04 eV (10%, and 0.14 eV at most).", "doubts": ["Some of these results are doubtful; see the notes after them."], "host": {"name": "MoSi₂", "structure": "tetragonal MoSi₂ type", "space_group": "I4/mmm (139)", "r²SCAN lattice constants, Å": [3.202, 3.202, 7.819], "r²SCAN bulk modulus, GPa": 219, "supercell": "192 sites, at least 15.01 Å from their images", "formation energy, eV per atom": {"r²SCAN": -0.47, "PBEsol": -0.6, "RPBE": -0.46, "optB86b-vdW": -0.46}, "r²SCAN mean Bader charges, e": {"Mo": 0.15, "Si": -0.08}, "r²SCAN chemical potentials, in eV from the pure elements'": {"Mo-rich": {"Si": -0.71}, "Si-rich": {"Mo": -1.41}}}, "values": {"migration barrier, eV": {"r²SCAN": 0.81, "PBEsol": 0.7, "RPBE": 0.68, "optB86b-vdW": 0.65}, "binding energy of the lowest pair, eV": {"PBEsol": -0.17, "optB86b-vdW": -0.17}, "activation energy at a fixed concentration of vacancies, eV": {"r²SCAN": 0.95, "PBEsol": 0.87, "RPBE": 0.82, "optB86b-vdW": 0.82}, "r²SCAN binding energy of a pair 4.53 Å apart, partly with the quicker settings, eV": -0.55, "the path's highest hop that moves the guest": {"in which": "the guest moves 1.1 Å", "its top over the lowest pair, eV": {"r²SCAN": 0.18, "PBEsol": 0.2, "RPBE": 0.16, "optB86b-vdW": 0.17}}, "directions": "That barrier is for travel within the (0 0 1) plane or any equivalent. A vacancy that goes further than 4.7 Å from the guest wasn't tried, and might open more directions at that barrier.", "migration barrier in all three dimensions (an upper bound), eV": {"r²SCAN": 1.83, "PBEsol": 1.84, "RPBE": 1.64, "optB86b-vdW": 1.6}}, "rates": {"about": "Each is log₁₀ of a rate in s⁻¹, as ν exp(−E/kT) with that functional's energy. ν is 4.5 THz, the frequency in a sine-shaped well of the limiting hop's r²SCAN height, length and mass. That leaves out the entropy and the number of equivalent hops, which can add two or more decades, and an error of 0.1 eV is 0.75 decades at 400 °C.", "one pair's passages over the highest saddle": {"100 °C": {"r²SCAN": 1.7, "PBEsol": 3.2, "RPBE": 3.5, "optB86b-vdW": 3.8}, "400 °C": {"r²SCAN": 6.6, "PBEsol": 7.4, "RPBE": 7.6, "optB86b-vdW": 7.8}, "800 °C": {"r²SCAN": 8.8, "PBEsol": 9.4, "RPBE": 9.5, "optB86b-vdW": 9.6}}}, "the lowest form, in r²SCAN": {"form": "The guest is on a site of Si, 0.23 Å from its centre. Empty site: Si (2.4 Å from the guest).", "guest's nearest atoms' distances, Å": {"Si": [2.5, 2.5, 2.72, 3.05, 3.05], "Mo": [2.65, 2.68, 2.78, 2.78, 2.88]}, "guest's Bader charge, e": -0.87, "guest's Bader volume, Å³": 18.5, "guest's moment, μB": 0.0, "relaxation volume, Å³": 5.2, "atoms around the guest (x y z from it, Å)": "Si -1.47 -1.64 1.20; Si 1.64 1.47 1.20; Mo 0.17 -0.17 2.64; Si 1.69 -1.69 1.18; Mo -1.53 1.53 -1.58; Si 0.12 -0.12 -2.72; Mo 1.75 1.54 -1.51; Mo -1.54 -1.75 -1.51; Mo 1.75 -1.75 -1.48; Si 0.07 3.04 -0.16; Si -3.04 -0.07 -0.16; Si 0.10 -3.27 -0.16; Si 3.27 -0.10 -0.16"}, "the highest saddle, in r²SCAN": {"on a hop in which": "an atom of Si moves 2.47 Å", "that atom's nearest atoms' distances, Å": {"Mo": [2.38, 2.46, 2.9], "Si": [2.5, 2.62, 2.76], "Au": [2.5]}, "guest's nearest atoms' distances, Å": {"Si": [2.5, 2.54, 2.58, 2.63, 2.63, 3.13, 3.22], "Mo": [2.7, 2.73, 2.73, 2.79, 2.83]}, "guest's Bader charge, e": -1.02, "guest's Bader volume, Å³": 17.9, "guest's moment, μB": 0.0, "relaxation volume, Å³": 7.5, "atoms around the guest (x y z from it, Å)": "Si -2.12 1.06 0.80; Si -1.52 -1.60 1.26; Si 1.64 1.54 1.26; Si 0.08 -0.03 -2.63; Si 1.68 -1.60 1.24; Mo 0.14 -0.06 2.69; Mo -1.52 1.70 -1.50; Mo -1.50 -1.75 -1.47; Mo 1.77 1.62 -1.42; Mo 1.77 -1.69 -1.41; Si 0.09 3.12 -0.08; Si 0.11 -3.21 -0.09; Si 3.28 -0.03 -0.09"}, "path": {"about": "Energies here are r²SCAN's with the quicker settings, over form A, which is the lowest with the final ones. These hops can be repeated without end, and each round advances the guest by 1.6 Å along [0 1 0] on average.", "forms": {"A": {"energy, eV": 0.0, "form": "The guest is on a site of Si, 0.23 Å from its centre. Empty site: Si (2.4 Å from the guest)."}, "B": {"energy, eV": 0.49, "form": "The guest is on a site of Si, 0.16 Å from its centre. Empty site: Si (3.1 Å from the guest)."}, "C": {"energy, eV": 0.08, "form": "The guest lies off the sites, 1.31 Å from the nearest. Empty sites: Si (1.3 Å from the guest), Si (1.3 Å from the guest)."}}, "hops": [{"from": "A", "to": "B", "in which": "an atom of Si moves 2.47 Å", "top, eV": 0.73}, {"from": "B", "to": "A", "in which": "an atom of Si moves 2.47 Å", "top, eV": 0.73}, {"from": "A", "to": "C", "in which": "the guest moves 1.1 Å", "top, eV": 0.16}, {"from": "C", "to": "A", "in which": "the guest moves 1.1 Å", "top, eV": 0.16}]}, "notes_on_the_results": {"doubts": ["In r²SCAN the guest and a vacancy on the Si sites still repel by 0.55 eV when 4.53 Å apart. If that comes from the cell's size, that site's solution, binding and activation energies are off by up to as much."]}, "run_times": ["r²SCAN relaxation of the perfect supercell, in our DFT code (192 atoms): 129 s on 16 vCPUs (AMD EPYC).", "r²SCAN single points at the full cutoff, on the fine mesh with a search for lower electronic states, and on the coarse mesh, in our DFT code, 9 runs (191 to 192 atoms): 674 to 1,578 s each on 32 vCPUs (AMD EPYC, Intel Xeon).", "single points in PBEsol, RPBE, optB86b-vdW, in our DFT code, 4 runs (191 to 192 atoms): 216 to 2,333 s each on 8 vCPUs (AMD EPYC).", "relaxations of a reference crystal or molecule in each functional, in our DFT code, 8 runs (1 to 8 atoms): 5 to 59 s each on 8 vCPUs (AMD EPYC, Intel Xeon).", "a search for forms and paths with the learned potential PET-OMat-S 1.0, which only proposes structures (191 atoms): 1,310 s on 8 vCPUs (AMD EPYC).", "a stretch of the search for the lowest path, which is many r²SCAN relaxations and elastic bands, in our DFT code, 3 runs (191 atoms): 121 to 3,714 s each on 16 vCPUs (AMD EPYC).", "a search for single sites' forms with the learned potential PET-OMat-S 1.0, which only proposes structures, 2 runs (191 to 192 atoms): 94 to 585 s each on 4 vCPUs (AMD EPYC).", "r²SCAN relaxations of one site, in our DFT code, 2 runs (191 to 192 atoms): 144 to 201 s each on 8 vCPUs (AMD EPYC)."]}